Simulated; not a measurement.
{"title": "Electromigration: the electrons' wind on Cu as it jumps into a vacancy of CuAl", "method": "Plane-wave PAW DFT, at 570 eV with a Fermi–Dirac smearing of 0.1 eV and no spin–orbit coupling, in a cell of 100 sites at the cold lattice. r²SCAN relaxed this named jump's ends, from shaken starts, and its path, by a nudged elastic band of five images that also tried three routes to the side, and searched its start and top for lower electronic states. Other routes through the crystal weren't searched here. On a spline through that band, and with no further relaxation, 11 images gave self-consistent Hamiltonians on 4×4×4 k-points, which the program projected on s, p and d orbitals on 2×2×2. The highest energy is that of a parabola through the top three. The wind is from our own script, and not from that program. It sets each Hamiltonian into the infinite crystal, solves for the scattered waves at the Fermi level (broadened by 0.06 eV) to all orders, fills them as a current would with one relaxation time for all, and sums their work on the atom and its yielding neighbours. Between images it interpolates the Hamiltonians by a cubic, and takes more points of that wherever the force peaks. PBEsol, RPBE and LAK take the same path, scaled to each one's own volume of the crystal, and start from the same spin state. This is a jump in the bulk, whereas atoms in a thin line mostly move along its boundaries and faces. LAK's energies aren't given.", "our tests": "From cells of 64 sites to ones of 108 or 125, r²SCAN's K changed by 1 to 11% for the own atoms of Al, Cu and Mo, by 9 µΩ·cm (over half of a value near zero) for Rh's, and by 40% for Ni in NiAl. From about 100 sites to twice as many, it changed by 7% for that jump and by 4% for one of Al in CuAl2. Twice as many images changed it by 2% or less for Mn in Cu and Nb in Al3Nb, by 3 and 12 µΩ·cm (17% and nearly all, of values near zero) for Ir in IrAl and Rh in RhSi, and by 6 to 48% for Co in Cu, Rh, Ir, W and Co2Si, whose electronic state seems to switch on the way. A band of 11 images changed it by at most 5% in five crooked jumps, and twice the broadening raised Mo's by 11%. On unrelaxed jumps in PBEsol, a rough second route through the program's own linear response gave the force at the top within about 15% in Cu and Al and 35% in Mo. The single relaxation time is untested, and matters most where electrons and holes nearly cancel.", "lab check": "This method missed its lab check. Against 14 firmly measured effective charges times resistivities, nearly all in noble or simple metals, the main method had the wrong sign in 1 (sodium, whose cold cell distorted), and erred by a factor of 1.7 on average, with a wrong sign counted as tenfold. Against 14 less certain ones it had the wrong sign in 4, and the factor was 3.3. In transition metals its sign was wrong in 3 of 4. Most measurements include the direct force, and laboratories differ severalfold. We found none for Ru, Mo, Rh, Ir, W or a compound.", "host": {"formula": "CuAl", "structure": "space group C2/m", "space group": "C2/m (12)", "a, b and c in r²SCAN, Å": [11.977, 4.065, 6.856], "α, β and γ, degrees": [90.0, 124.9, 90.0]}, "jump": {"sites": "from the Cu site 2a to the Cu site 4i (number 1)", "length, Å": 2.54, "in units of a, b and c": [0.26, 0.0, 0.24], "its path, in r²SCAN": "With its copies this jump leads only among a few sites, so it carries no matter by itself."}, "result": {"about": "K is the current's work over the whole jump, divided by the jump's length, the charge e and the current density. It's negative where the atom is pushed along the electrons' flow, towards the anode, and K over the metal's resistivity is the wind's part of this jump's effective charge Z*. The field's direct force isn't in it. An element's measured Z* combines all the jumps that carry it through the crystal, and a solute's also has the flow of vacancies around it.", "the wind's coefficient K, in µΩ·cm, for a current along the jump": {"r²SCAN": -92, "PBEsol": -91, "RPBE": -88, "LAK": -86}, "K with the Fermi level 0.05 eV lower and higher, in r²SCAN": [-90, -95], "direction": "As calculated, with the current along the jump, the wind pushes it along the electrons' flow in each method, and their range is 7% of their mean.", "the size of its mean force at 10 MA/cm², in r²SCAN, eV/µm": 0.092, "the highest energy over the start, with no current, eV": {"r²SCAN": 1.66, "PBEsol": 1.61, "RPBE": 1.36}, "rates": {"about": "The common logarithm of (kT/h) exp(−E/kT), per second, for this jump once the vacancy is there, with the highest energy as E. The prefactor is assumed, so it may be a power of ten or two off. In our tests, larger cells changed such barriers by up to 7%, or by up to about 2.5 powers of ten at 105 °C.", "105 °C": {"r²SCAN": -9.2, "PBEsol": -8.6, "RPBE": -5.2}, "400 °C": {"r²SCAN": 0.7, "PBEsol": 1.1, "RPBE": 3.0}}, "the highest energy over the end, for the jump back, eV": {"r²SCAN": 1.51, "PBEsol": 1.47, "RPBE": 1.23}}, "along the path, in r²SCAN": {"the atom's progress along the jump at each image, Å": [0.01, 0.16, 0.37, 0.65, 0.97, 1.28, 1.59, 1.91, 2.21, 2.42, 2.55], "energy at each image, eV": [0.0, 0.11, 0.42, 0.9, 1.4, 1.66, 1.53, 1.07, 0.53, 0.24, 0.14], "K in each stretch between images, µΩ·cm": [23, -8, -56, -136, -206, -201, -120, -43, -9, 21], "its nearest atoms in r²SCAN, Å": {"at the start": ["2 Al at 2.45", "2 Al at 2.49", "1 Al at 2.53", "1 Cu at 2.53", "2 Cu at 2.55", "1 Al at 2.59"], "at the top": ["1 Al at 2.27", "2 Al at 2.34", "1 Cu at 2.48"]}, "the whole defect's resistivity, µΩ·cm per at.%": {"by our script, with Ziman's formula, along the jump": {"at the start": 4.07, "at the middle image": 12.6}, "at the start, as a mean over directions": {"by that formula": 3.47, "by the program's own solver, in r²SCAN": 3.38}}}, "series": ["The electrons' wind on the host atoms in conductors for wiring"], "structures, in r²SCAN": {"crystal": {"primitive vectors, Å": [[0.0, -4.0646, 0.0], [-5.9887, 2.0323, 0.0005], [-2.067, 2.0323, -5.6235]], "atoms, Å": ["Al -4.0278 0 -2.8115", "Al -2.0112 -2.0323 -3.0278", "Al -6.0445 2.0323 -2.5952", "Al -1.4504 -2.0323 -0.0246", "Al -6.6052 2.0323 -5.5984", "Cu 0 0 0", "Cu -5.9096 0 -4.2724", "Cu -2.146 0 -1.3506", "Cu -3.792 -2.0323 -1.2823", "Cu -4.2636 2.0323 -4.3407"], "supercell, in primitive vectors": [[-2, 0, 1], [3, 0, 1], [1, 2, 0]]}, "the jump's two sites, Å": [[0.0, 0.0, 0.0], [2.146, 0.0, 1.3506]], "the atom and its nearest at the start, from its first site": ["Cu 0.012 0 -0.003", "Al 1.502 1.946 0.134", "Al 1.505 -1.943 0.135", "Al -1.432 -2.024 -0.025", "Al -1.432 2.024 -0.025", "Al 0.232 0 2.515", "Cu 2.179 0.001 -1.312", "Cu -2.154 0 -1.34", "Cu -2.178 0 1.296", "Al -0.071 0.001 -2.595", "Al 1.953 -2.039 -2.797", "Al 1.953 2.039 -2.798", "Al -1.943 2.029 2.804", "Al -1.943 -2.03 2.804", "Cu 0.015 -4.047 0.001", "Cu 0.015 4.048 0.001", "Al -2.01 -2.034 -3.022", "Al -2.011 2.032 -3.022", "Al 2.013 2.1 3.049", "Al 2.014 -2.1 3.05"], "the atom and its nearest at the top, from its first site": ["Cu 1.042 0.002 0.86", "Al -0.021 0 2.861", "Al 1.548 2.096 -0.063", "Al 1.549 -2.094 -0.062", "Cu 2.205 0 -1.331", "Al 1.915 -1.997 2.912", "Al 1.918 2.002 2.916", "Al -1.289 1.928 0.005", "Al -1.293 -1.931 0.004", "Cu -2.159 0.001 1.294", "Al 3.879 0.001 2.709", "Cu 3.81 2.049 1.291", "Cu 3.811 -2.049 1.293", "Al -0.038 0.001 -2.532", "Al 4.525 -0.001 -0.008", "Cu -2.14 0 -1.312", "Cu 3.851 2.035 -1.354", "Cu 3.851 -2.034 -1.354", "Al -1.961 2.023 2.83", "Al -1.961 -2.024 2.831"]}, "run_times": ["r²SCAN relaxation of the perfect crystal (10 atoms): 43 s on 8 vCPUs (AMD EPYC).", "r²SCAN relaxations and nudged elastic band in the DFT code (99 atoms): 3,199 s on 16 vCPUs (AMD EPYC).", "r²SCAN single points along a jump, with their models in local orbitals, in the DFT code (99 atoms): 3,681 s on 32 vCPUs (Intel Xeon).", "PBEsol stresses of the perfect crystal, for its volume, in the DFT code (10 atoms): 108 s on 8 vCPUs (AMD EPYC).", "PBEsol single points along a jump, with their models in local orbitals, in the DFT code (99 atoms): 3,391 s on 32 vCPUs (Intel Xeon).", "RPBE stresses of the perfect crystal, for its volume, in the DFT code (10 atoms): 80 s on 8 vCPUs (AMD EPYC).", "RPBE single points along a jump, with their models in local orbitals, in the DFT code (99 atoms): 1,753 s on 32 vCPUs (Intel Xeon).", "LAK stresses of the perfect crystal, for its volume, in the DFT code (10 atoms): 170 s on 8 vCPUs (AMD EPYC).", "LAK single points along a jump, with their models in local orbitals, in the DFT code (99 atoms): 3,573 s on 32 vCPUs (AMD EPYC 9755).", "r²SCAN residual resistivity in the DFT code (99 atoms): 192 s on 16 vCPUs (AMD EPYC)."]}